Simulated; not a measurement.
{"formula": "AuHfF6", "space_group": "I4/mmm", "property": "effective masses", "method": {"name": "r²SCAN without spin–orbit coupling or phonons, as the bare bands' conductivity masses, averaged over each edge's carriers at 300 K", "program": "The DFT code and BoltzTraP2 26.3.1", "known_error": "We have no test on magnets, whose masses depend strongly on the functional."}, "notes": ["A carrier's mass is the harmonic mean over directions.", "The distance to the next band is the least at one k-point, among the states within 0.1 eV of the edge.", "A density-of-states mass is that of one band with both spins which would hold as many carriers.", "Spin–orbit coupling on its heavy atoms can change the masses markedly.", "The moments are held in their order, which a real crystal may have lost at 300 K. Another order, even of nearly the same energy, can halve or double a heavy mass.", "Values are capped at 50 mₑ. A heavier mass is only rough, and the interpolation's noise can make it far too light.", "Coordinates of k are in the reciprocal axes of the conventional cell.", "The remaining notes are on the crystal's structure and ground state.", "r²SCAN can choose the wrong magnetic order, or give one to a crystal that really has none."], "caution": "Some of these results are doubtful; see the notes after them.", "structure": {"cell": {"a": 6.139, "c": 8.225}, "sites": [["Au", "2a", 0, 0, 0], ["Hf", "2b", 0, 0, 0.5], ["F", "4e", 0, 0, 0.2532], ["F", "8h", 0.2714, 0.2714, 0]], "relaxed_in": "r²SCAN", "starting_structure": "a calculated one from the Alexandria database"}, "values": {"electron_mass_mₑ": 1.2, "electron_masses_by_direction_mₑ": {"in the ab plane": 1.6, "along c": 0.8}, "electron_density_of_states_mass_mₑ": 1.0, "effective_density_of_conduction_states_at_300_K_per_cm3": 2.6e+19, "conduction_bottom_at": "Γ", "distance_to_the_next_conduction_band_of_its_spin_eV": 3.4, "distance_to_the_conduction_bottom_of_the_other_spin_eV": 3.17, "hole_mass_mₑ": 1.4, "hole_masses_by_direction_mₑ": {"in the ab plane": 0.91, "along c": "over 50"}, "hole_density_of_states_mass_mₑ": 4.3, "effective_density_of_valence_states_at_300_K_per_cm3": 2.3e+20, "valence_top_at": "zone-boundary point k = (0.5, 0, 0.5)", "distance_to_the_next_valence_band_of_its_spin_eV": 1.21, "distance_to_the_valence_top_of_the_other_spin_eV": 0.45}, "ground_state": {"method": "r²SCAN", "program": "dft", "energy_above_hull_meV_per_atom": 157, "magnetic_order": "ferromagnetic", "kind_of_order_is_decided_in_this_method": false}, "notes_on_the_results": {"notes": ["Holes, whose edge lies at the zone-boundary point k = (0.5, 0, 0.5): 0.91 mₑ in the ab plane and 19000 along c, with a harmonic mean of 1.37. Their density-of-states mass, that of one band with both spins which would hold as many carriers as all their valleys do, is 4.35 mₑ. At the edge's own wavevector, the next band of its spin lies 1.34 eV lower. Among the states within 0.1 eV of the edge, that vertical distance falls to about 1.21 eV. The other spin's edge lies about 0.45 eV lower.", "The gap of these bands, 0.49 eV, is well under HSE06's, 2.25, so their edges may be other states than the real ones, or have other shapes.", "The remaining notes are on the crystal's structure and ground state.", "The crystal's relaxation began in space group Fm-3m with 8 atoms in the primitive cell, and didn't keep that symmetry.", "The magnetic order is undecided, since the lowest states are too close to rank with confidence.", "Without a U, the gap in r²SCAN of a compound with moments on an open d shell can be several times too narrow."]}, "run_times": {"this_property": ["r²SCAN single point with band energies (8 atoms, 7×7×7 k-mesh, bands at 40 k-points, spin-polarised): 24 s on 4 vCPUs (AMD EPYC).", "r²SCAN single point with band energies, 4 runs (8 atoms, 7×7×7 k-mesh, spin-polarised): from 10 s (bands at 250 k-points) to 22 s (bands at 320 k-points) on 16 vCPUs (AMD EPYC), summing to 60 s.", "BoltzTraP2, band interpolation and Boltzmann transport (8 atoms, 4 bands, 493 irreducible k-points): 9 s on 4 vCPUs (AMD EPYC).", "Together these used 18 vCPU-minutes."]}}